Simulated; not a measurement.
{"formula": "EuCl2", "space_group": "Pnma", "property": "Mössbauer parameters", "of": {"nucleus": "151Eu"}, "method": {"name": "r²SCAN+rVV10", "program": "dft", "known_error": "In our tests its isomer shifts missed 26 measured ones by 1.3 mm/s on average, of a range of 14."}, "notes": ["The parameters are for atoms at rest. Velocities are for the γ ray of 21.54 keV. The coupling is eQVzz, for the ground level's tabulated quadrupole moment Q of +903 mb (Stone, IAEA, INDC(NDS)-0833, 2021).", "The isomer shift is against EuF₃, from the density at the nucleus by a straight line that is fitted to the measured shifts of 26 sites. It spreads the shifts of Eu(II) about half as widely again as they are measured. For Eu(III) it has held only in oxides and a fluoride. Beside Cl and Br, r²SCAN left that ion partly divalent, and its shift 4 mm/s too low. We haven't compared this nucleus's calculated couplings with measured ones.", "Spin–orbit coupling is left out, which can move the gradients at and beside Eu. In our tests it moved some heavy elements' by next to nothing, and Bi's in Bi₂Se₃ by over half.", "The gradients are those of the magnetic state, whose order, uneven filling of the orbitals or slight distortion can give a site a gradient or an asymmetry that the structure's symmetry forbids.", "The line was fitted to shifts from −13.6 to +0.8 mm/s, so one outside that range may be further off.", "The remaining notes are on the crystal's structure and ground state.", "r²SCAN can make the volume of a compound of divalent Eu 5% too small.", "Going by its formulas, the lowest mixture of competing phases holds more trivalent Eu than the crystal does. r²SCAN binds that ion too weakly, and so puts the crystal too low against that mixture, by up to about 30 meV per atom.", "r²SCAN puts europium's filled 4f states too high, so the real gap may be much wider than r²SCAN's.", "r²SCAN+rVV10 can choose the wrong magnetic order, or give one to a crystal that really has none."], "structure": {"cell": {"a": 7.447, "b": 4.435, "c": 8.902}, "sites": [["Eu", "4c", 0.2496, 0.25, 0.118], ["Cl", "4c", 0.0248, 0.25, 0.8334], ["Cl", "4c", 0.1435, 0.25, 0.4291]], "relaxed_in": "r²SCAN+rVV10", "starting_structure": "a calculated one from the Materials Project"}, "values": {"sites": {"Eu": {"isomer_shift_mm_per_s": -14.4, "quadrupole_coupling_mm_per_s": -8.75, "Vzz_1e21_V_per_m2": -6.96, "asymmetry": 0.74, "Vzz_axis": "at 16° to its shortest bond (to Cl)"}}}, "ground_state": {"method": "r²SCAN+rVV10", "program": "dft", "energy_above_hull_meV_per_atom": 0, "magnetic_order": "ferromagnetic"}, "notes_on_the_results": {"notes": ["No hyperfine field is given, since in our tests at Eu and Gd its contact part was 3 to 8 times the whole measured field."]}, "run_times": {"this_property": ["r²SCAN+rVV10 single point with electric field gradients (12 atoms, 160 k-points, spin-polarised): 31 s on 16 vCPUs (AMD EPYC)."]}}